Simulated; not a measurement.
{"formula": "CaFeGaO4", "space_group": "Cmcm", "property": "altermagnetism and spin splitting", "method": {"name": "r²SCAN+U (U = 2.5 eV on Fe)", "program": "dft", "known_error": "Its classing of a given order agreed with a second analysis for all 137 antiferromagnets in our tests, so it is as sure as the calculated order and structure."}, "notes": ["These values belong to the calculated collinear order, which may well not be the real one, and another order would have others.", "In the calculated order, spins are opposed in half of the Fe–Fe pairs at 4.21 Å and in half at 4.82 Å. The real crystal's pattern can be another.", "The remaining notes are on the crystal's structure and ground state.", "In our tests on oxides, the gap in r²SCAN with a U missed measured ones by 0.5 eV on average, and was about as often too wide as too narrow.", "r²SCAN+U can choose the wrong magnetic order, or give one to a crystal that really has none."], "structure": {"cell": {"a": 6.106, "b": 9.284, "c": 6.403}, "sites": [["Ca", "4a", 0, 0, 0], ["Fe", "4c", 0, 0.353, 0.25], ["Ga", "4c", 0, 0.646, 0.25], ["O", "8f", 0, 0.2523, 0.5046], ["O", "8g", 0.2206, 0.5023, 0.25]], "relaxed_in": "r²SCAN+U (U = 2.5 eV on Fe)", "starting_structure": "a calculated one from the Alexandria database"}, "values": {"is_altermagnet": false, "largest_spin_moment_within_a_sphere_μB": 3.78}, "ground_state": {"method": "r²SCAN+U", "program": "dft", "energy_above_hull_meV_per_atom": 73, "magnetic_order": "antiferromagnetic"}, "notes_on_the_results": {"notes": ["It isn't an altermagnet, since a translation takes one spin's atoms to the other's, which makes the two spins' bands the same at every k-point. None of the orders that were searched is one."]}}